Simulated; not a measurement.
{"formula": "KTlO", "space_group": "C2/m", "property": "electronic permittivity and Born charges", "method": {"name": "HSE06 perturbation theory, with the ions held, on the structure from r²SCAN", "program": "our DFT code", "known_error": "In our tests of HSE06 on 19 crystals without moments, the electronic permittivity was typically 2% from the measured one, and at worst 35% too low."}, "notes": ["The indices and the reflectance, at normal incidence, hold well below the gap and above the vibrations, and the polarisability is by Clausius and Mossotti's relation. A single permittivity is a mean over directions, and the single index and the reflectance follow from the mean electronic permittivity. The principal indices are listed lowest first, and the birefringence is their spread.", "Tensors have x along a and y in the plane of a and b, and a Born tensor is that of the atom at its site's listed position, with a row for each direction of the field.", "The structure's stability wasn't tested in HSE06.", "The values leave out spin–orbit coupling.", "The remaining notes are on the crystal's structure and ground state.", "The gap in r²SCAN is typically 20 to 30% too narrow, by our tests."], "caution": "Some of these results are doubtful; see the notes after them.", "values": {"electronic_permittivity": 4.48, "refractive_index": 2.12, "principal_refractive_indices": [1.968, 2.147, 2.224], "birefringence": 0.256, "reflectance_below_the_gap": 0.128, "electronic_polarisability_Å3_per_formula_unit": 9.02, "electronic_permittivity_tensor": [[4.37, 0, 0.35], [0, 4.95, 0], [0.35, 0, 4.11]], "born_charges_e": [{"site": "K", "mean": 1.22, "tensor": [[1.14, 0, -0.16], [0, 1.08, 0], [-0.21, 0, 1.43]]}, {"site": "Tl", "mean": 1.26, "tensor": [[1.21, 0, 0.6], [0, 1.79, 0], [0.53, 0, 0.79]]}, {"site": "O", "mean": -2.48, "tensor": [[-2.34, 0, -0.44], [0, -2.86, 0], [-0.32, 0, -2.22]]}]}, "structure": {"cell": {"a": 12.985, "b": 3.622, "c": 6.254, "beta": 106.86}, "sites": [["K", "4i", 0.1299, 0, 0.3473], ["Tl", "4i", 0.3621, 0, 0.1519], ["O", "4i", 0.2503, 0, 0.7837]], "relaxed_in": "r²SCAN", "starting_structure": "a measured one from the Crystallography Open Database"}, "ground_state": {"method": "r²SCAN", "program": "our DFT code", "energy_above_hull_meV_per_atom": 0, "magnetic_order": "none"}, "repeats": [{"of": "the electrons' response", "report": ["Electronic permittivity: no result. By our estimate, VASP's finite fields in HSE06 would take longer for this cell and gap than we allow."]}], "notes_on_the_results": {"notes": ["Light that passes straight through the layers has indices of 1.982 and 2.224, which differ by 0.241.", "Where the gap without exact exchange is narrow or closed, as it is here, HSE06's electronic permittivity can be far off."]}, "run_times": {"this_property": ["Our DFT code, HSE06 single point (6 atoms, 36 k-points): 6 s on 16 vCPUs (AMD EPYC).", "Our DFT code, HSE06 DFPT permittivity and Born charges with their ground state (6 atoms, 36 k-points, further k-points of its own for the field's response): 44 s on 16 vCPUs (AMD EPYC).", "Together these used 13 vCPU-minutes."]}}